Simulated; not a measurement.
{"formula": "BaGaN", "space_group": "Cm", "property": "orbital make-up of the electronic states", "method": {"name": "r²SCAN, with Löwdin's projections of the states", "program": "our DFT code", "known_error": "In our tests on 61 crystals, our DFT code and VASP agreed within 0.05 eV on a centre and 1 point on a share nine times in ten, but another choice of orbitals often changes a share by 10 to 60% of itself, and typically moves a centre by 0.1 eV, or by 0.3 for an early metal's d and 0.7 for a metal's p."}, "notes": ["Our DFT code projects the states on free atoms' orbitals, made orthogonal by Löwdin's method, and our own script averages over energy, so counts and shares are approximate.", "A shell's centre is the mean energy of the middle 80% of its filled states, over all its element's atoms, and its marks are the means around their 10% and 90% points. Its count includes its share of the bonds, so a formally empty shell has one too.", "What a shell has below the lowest energy that is counted, as in the 2s bands of N, O and F, is left out, so its count can be short.", "Energies are from the Fermi level, and states are counted down to −12 eV, or −17 for Ba 5p and Ga 4s. A shell may have gaps between its marks, so its centre is a mean and needn't be a level. Weight in a distant band can pull a mark far out, and the centre too.", "Densities of states are of both spins, and are converged to about 5%, except beside narrow peaks and in dips. Those at the Fermi level are averaged over about 0.1 eV, so beside a steep edge they take in its tail.", "The rest of the states lies in shells that aren't named, such as most elements' outer s, or in no orbital, as between the atoms. Most metals' empty p shells aren't projected on, so their neighbours' counts and shares take in part of that weight.", "The empty d shell of Ba is projected on for the shares, and not for the counts.", "The d shell of Ba is wide enough to take in part of the neighbours' states, so its weight at the Fermi level can be too high.", "These states are calculated without spin–orbit coupling, which would split Ba 5p."], "caution": "The crystal's structure or ground state is in some doubt; see the notes after the results.", "values": {"filled_shells": {"Ba 5p": {"electrons_per_atom": 6.0, "centre_eV": -13.92, "lower_mark_eV": -14.3, "upper_mark_eV": -12.8}, "Ga 4s": {"electrons_per_atom": 1.1, "centre_eV": -6.37, "lower_mark_eV": -8.4, "upper_mark_eV": -3.0}, "Ga 4p": {"electrons_per_atom": 2.5, "centre_eV": -1.97, "lower_mark_eV": -6.2, "upper_mark_eV": -0.4}, "N 2p": {"electrons_per_atom": 3.6, "centre_eV": -5.59, "lower_mark_eV": -8.2, "upper_mark_eV": -0.7}}, "states_at_the_fermi_level_per_eV_per_atom": 0.34, "mean_states_per_eV_per_atom_in_ranges_from_the_fermi_level": {"−1.5 to 0 eV": 0.54, "−0.3 to 0 eV": 0.22, "0 to 0.3 eV": 0.36, "0 to 1.5 eV": 0.44}, "shares_at_the_fermi_level_percent": {"Ga 4p": 41, "Ba 5d": 37, "N 2p": 16, "Ga 4s": 1, "the rest": 5}, "states_at_the_fermi_level_per_eV_per_atom_of_its_element": {"Ba 5d": 0.38, "Ga 4s": 0.007, "Ga 4p": 0.42, "N 2p": 0.16}}, "structure": {"cell": {"a": 7.561, "b": 4.308, "c": 8.878, "beta": 95.16}, "sites": [["Ba", "2a", 0, 0, 0], ["Ba", "2a", 0.0625, 0, 0.583], ["Ga", "2a", 0.363, 0, 0.2964], ["Ga", "2a", 0.6963, 0, 0.2969], ["N", "2a", 0.2986, 0, 0.8493], ["N", "2a", 0.4195, 0, 0.7629]], "relaxed_in": "r²SCAN", "starting_structure": "a calculated one from the Alexandria database"}, "ground_state": {"method": "r²SCAN", "program": "our DFT code", "energy_above_hull_meV_per_atom": 120, "magnetic_order": "antiferromagnetic"}, "notes_on_the_results": {"notes": ["Within 1.5 eV of the Fermi level the density of states, per eV and atom and averaged over about 0.1 eV, is highest (0.94) at −0.65 eV. It stays above half of that from −1.18 to −0.43 eV. Within 1.5 eV of the Fermi level it is lowest (0.18) at −0.20 eV.", "The remaining notes are on the crystal's structure and ground state.", "Another structure of this formula, one from Alexandria in space group C2/m, lies 66 meV per atom below the crystal.", "Only some starts reach its moments, and DFT often gives such a metal moments that the real one lacks, so this one's may not be real."]}, "run_times": {"this_property": ["Our DFT code, r²SCAN single point with density of states, 2 runs (12 atoms, 160 k-points, 1,080-point k-mesh for the density of states, spin-polarised): 5.2 to 5.3 min each on 16 vCPUs (Intel Xeon).", "Of these, the runs added for the analysis of the shells (methods run: r²SCAN) used 83 vCPU-minutes.", "Of these, the runs added for the analysis of the Fermi level (methods run: r²SCAN) used 85 vCPU-minutes.", "A calculation may also rest on runs that weren't added for it."]}}